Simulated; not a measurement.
{"property": "capture of carriers at a defect's level", "host": "monoclinic ZrO₂", "formula": "ZrO2", "space_group": "P2_1/c", "defect": "Co on a site of Zr", "symbol": "Co_Zr", "level": "(-1/-2)", "series": ["Capture at the levels of Co_Zr in monoclinic ZrO₂", "Capture at the (-1/-2) level of Co_Zr in monoclinic ZrO₂, alone and with a neighbouring defect", "Capture at the (-1/-2) level of defects on a site of Zr in monoclinic ZrO₂", "Capture at the (-1/-2) level of Co on a cation's site, in several hosts"], "method": "Every value is calculated by DFT, and not measured, in our plane-wave PAW DFT code. Each is under its method's name: the screened hybrid HSE06; DD-r²SCAN, which is r²SCAN with a share of 1/ε∞ = 0.206 of unscreened exact exchange; the middle-range hybrid HISS; or plain r²SCAN, whose gap is too narrow. The cell has 144 sites, on r²SCAN's lattice, with one mean-value k-point and smooth cutoffs centred on 510 eV (HSE06 and HISS) and 540 eV (DD-r²SCAN and r²SCAN). Each charge's start came from a search of many sites, shapes and spins in r²SCAN and HSE06. HSE06 relaxed those starts. To find two states that a downhill path joins, one charge's structure is then given the other charge and relaxed. Each method relaxed both states at those spins, and followed each along the line through the minima, with closed shells kept unpolarised. Lower electronic states were searched for at both minima's structures, and not at the other points. The points take a looser SCF tolerance than the default, which moved a test's energy by under 0.2 meV. Where the carrier leaves its orbital on the defect, the difference of the two curves is extended as a straight line. Levels have Kumagai and Oba's correction (Phys. Rev. B 89, 195205), and count from that method's own band edges. The ions beyond the cell are added, as a second vibration that a point charge displaces, to the relaxation energies, Huang–Rhys factors, light, barriers and cross-sections. Cross-sections follow Alkauskas, Yan and Van de Walle (Phys. Rev. B 90, 075202), on each method's anharmonic curves. All take HSE06's electron–phonon coupling with the bands within 26 meV of the edge, uncorrected for the cell's charge, and a point charge's Sommerfeld factor at HSE06's harmonic mean mass. That analysis is by our own code. There is no spin–orbit coupling, dispersion term, vibrational entropy or narrowing of the gap by vibrations.", "lab_check": {"result": "This kind missed most of the marks that were set before it was compared with measurements. Only its levels passed. The figures are HSE06's, mostly for Si, Ge and GaN, and no gate oxide or silicon nitride was checked.", "levels": "Passed in HSE06 and DD-r²SCAN, and missed in the other two. 55 of 57 were found, and missed by 0.13 eV on average (10% of the gap), and by up to 0.67. DD-r²SCAN's missed by 0.13, HISS's by 0.18 and r²SCAN's by 0.28. Differences within a host missed by 0.14 eV, which is 90% of their mean size, though those over 0.2 eV had the right sign in 93% of pairs. The only three in oxides (Ga₂O₃ and ZnO) were all about 0.4 eV too shallow (34 to 71% of their depth). HSE06's gaps of GaN and AlN are 8% too narrow, and the other hybrids' 5 to 16% too wide. Oxides' gaps may be further off.", "relaxation_energies": "Missed. 20 were too large by 0.17 eV on average (53% of the measured mean), as an offset and not a factor, and the other hybrids' were larger still. In GaN about 0.07 eV of that comes from how the measured ones are defined. Changes within a host were good to 28%, and those over 0.1 eV had the right sign in 96% of pairs. Ten phonon energies were 37% too low, largely as they leave out the ions beyond the cell.", "light": "Missed. All 16 energies were too low, by 0.45 eV on average (17%; DD-r²SCAN's missed by 12% and HISS's by 11%) and by up to 1.3 in ZnO, though changes over 0.2 eV within a host all had the right sign. Ten widths in GaN were within 11% on average, but their order was unreliable.", "cross_sections": "Missed badly. 30 of 44 got a value. The 16 that release under three times their relaxation energy were off by a median factor of 10, and by up to 10⁵. The other 14 were off by a median factor of about 6,000, and by up to 10¹⁰ or more, nearly all too low, as were all 7 at attractive centres.", "barriers": "Missed. The cross-sections' own had a value for only 11, which missed by 0.02 eV on average, or as much as their size. Of the 16 classical barriers on the curves, 8 were under 0.1 eV, and the rest were 0.12 to 2.3 eV. So a high barrier or a small cross-section here doesn't show that the real capture is slow."}, "known_error": "A random sample, of 69 levels of 25 defects, was repeated in HSE06 in a cell about twice as large, at one k-point. In gaps over 2 eV the levels moved by 0.3% of the gap on average, the relaxation energies by 1.5% of their mean and the barriers by 5% of theirs. In narrower gaps those were 1.3%, 7% and 27%, the last mostly in a few cases. Cross-sections typically moved under twofold, but at worst by over 10⁵ (in Ge). By the later, fuller set of those repeats, about one in nine distances between the minima, and one in seven Huang–Rhys factors, moved by 10% or more. Searching 26 crossings in all coordinates changed their barriers by about 20% of their mean, and lowered 5 by over 0.1 eV. In a small cell, VASP's HSE06 repeated 172 sums of the two relaxation energies to 0.3% of their mean in the wider gaps, and to 0.5% in the narrower. In one more it ended in another electronic state, and was 55% higher. A barrier that rests on an extended curve is rough. Searching 47 defects again, with three times the random moves, found a state that was over 0.1 eV lower at 5 of their 154 stable charges (3%), all in oxides.", "definitions": "Q is the mass-weighted distance along the straight line from the higher charge's minimum (x = 0) to the lower's (x = 1). A charge's relaxation energy is its energy at the other's structure above its own minimum. Its phonon energy is from the cell's curvature along Q about that minimum, and its Huang–Rhys factor counts the phonons in its relaxation. A barrier on the curves is the least classical energy at which the two states meet, with the carrier at its band's edge. Tunnelling or a crossing off the line can make a real activation energy far lower, and a repulsive centre's field adds to it. Marcus's is (released − λ)²/4λ, for the mean relaxation energy λ, where the two are within twofold. A capture is inverted if it releases more than the final charge's relaxation energy. Light's energies are vertical ones, between the level and that band's edge. They're given where they lie in the gap and both charges keep the carrier on the defect, and don't show that it glows. A width is at half height, for a Gaussian. It takes one vibration along the line for all those in the cell, and so is narrower than they would give wherever soft and stiff ones both take part. A cross-section is for direct capture by many phonons alone, into one final structure, and is the coefficient over √(3kT/m), with the density-of-states mass. It leaves out capture through excited or hydrogen-like states, other vibrations, Auger capture and light, so a real one can be far larger. The carrier is taken to be in its band, though many oxides trap holes by themselves. A host's atom between the sites, with an empty site beside it, has sometimes just swung aside by about 1 Å, with its bonds whole. A small v is a vacancy.", "notes_with_values_in_HSE06_unless_they_name_another_method": ["In this host HSE06 traps a hole with no defect, about 0.18 eV from its band's edge. So a defect binds one only by as much as its level is deeper than that."], "band_gap_eV": {"HSE06": 5.29, "DD-r²SCAN": 6.01, "HISS": 6.14, "r²SCAN": 4.15}, "level_above_valence_band_eV": {"HSE06": 2.08, "DD-r²SCAN": 2.42, "HISS": 2.32, "r²SCAN": 1.74}, "distance_between_the_minima_u½Å": {"HSE06": 1.93, "DD-r²SCAN": 1.99, "HISS": 2.02, "r²SCAN": 1.66}, "longest_move_of_an_atom_Å": {"HSE06": 0.18, "DD-r²SCAN": 0.19, "HISS": 0.19, "r²SCAN": 0.14}, "part_of_each_relaxation_energy_from_ions_beyond_the_cell_eV": 0.27, "states": [{"charge": -1, "net_spin_μB": 4, "structure_in_HSE06": "One Co lies on a 7-fold site of Zr, with 6 O at 1.88 to 2.32 Å.", "relaxation_energy_eV": {"HSE06": 0.95, "DD-r²SCAN": 0.99, "HISS": 1.08, "r²SCAN": 0.79}, "phonon_energy_meV": {"HSE06": 42, "DD-r²SCAN": 42, "HISS": 44, "r²SCAN": 42}, "Huang_Rhys_factor": {"HSE06": 19.0, "DD-r²SCAN": 20.0, "HISS": 22.0, "r²SCAN": 16.0}}, {"charge": -2, "net_spin_μB": 3, "structure_in_HSE06": "One Co lies on a 7-fold site of Zr, with 7 O at 2.06 to 2.48 Å.", "relaxation_energy_eV": {"HSE06": 1.02, "DD-r²SCAN": 1.06, "HISS": 1.13, "r²SCAN": 0.84}, "phonon_energy_meV": {"HSE06": 40, "DD-r²SCAN": 39, "HISS": 40, "r²SCAN": 41}, "Huang_Rhys_factor": {"HSE06": 22.0, "DD-r²SCAN": 23.0, "HISS": 24.0, "r²SCAN": 17.0}}], "electron_capture": {"reaction": "Co_Zr(-1) + e⁻ → Co_Zr(-2)", "centre": "repulsive", "energy_released_eV": {"HSE06": 3.21, "DD-r²SCAN": 3.59, "HISS": 3.81, "r²SCAN": 2.41}, "barrier_rests_on_an_extended_curve_in": "r²SCAN", "Marcus's_barrier_eV": {"HSE06": 1.26, "DD-r²SCAN": 1.61, "HISS": 1.66, "r²SCAN": 0.78}, "emitted_light_eV": {"HSE06": 2.2, "DD-r²SCAN": 2.54, "HISS": 2.68, "r²SCAN": 1.57}, "its_width_at_0_K_eV": {"HSE06": 0.55, "DD-r²SCAN": 0.56, "HISS": 0.58, "r²SCAN": 0.52}, "absorbed_light_that_frees_the_carrier_eV": {"HSE06": 4.17, "DD-r²SCAN": 4.58, "HISS": 4.89, "r²SCAN": 3.2}, "doubts_on_the_cross_section": "In HSE06 the capture releases over three times its relaxation energy, where one vibration gives far too little, and other routes usually take over.", "direct_multiphonon_cross_section_at_300_K_cm²": {"HSE06": "under 1e-24", "DD-r²SCAN": "under 1e-24", "HISS": "under 1e-24", "r²SCAN": 2.1e-23}, "in_HSE06": {"coupling_eV_per_u½Å": 0.012, "coupling_taken_at": "Co_Zr(-2)", "Sommerfeld_factor_at_300_K": 0.012}}, "hole_capture": {"reaction": "Co_Zr(-2) + h⁺ → Co_Zr(-1)", "centre": "attractive", "energy_released_eV": {"HSE06": 2.08, "DD-r²SCAN": 2.42, "HISS": 2.32, "r²SCAN": 1.74}, "barrier_rests_on_an_extended_curve_in": "HSE06, DD-r²SCAN, HISS and r²SCAN", "Marcus's_barrier_eV": {"HSE06": 0.3, "DD-r²SCAN": 0.47, "HISS": 0.34, "r²SCAN": 0.26}, "emitted_light_eV": {"HSE06": 1.12, "DD-r²SCAN": 1.43, "HISS": 1.25, "r²SCAN": 0.95}, "its_width_at_0_K_eV": {"HSE06": 0.51, "DD-r²SCAN": 0.52, "HISS": 0.54, "r²SCAN": 0.48}, "absorbed_light_that_frees_the_carrier_eV": {"HSE06": 3.09, "DD-r²SCAN": 3.48, "HISS": 3.45, "r²SCAN": 2.58}, "doubts_on_the_cross_section": "With the coupling at Co_Zr(-2) instead, HSE06 gives 2e-18 cm². An attractive centre often captures much faster through its hydrogen-like states.", "direct_multiphonon_cross_section_at_300_K_cm²": {"HSE06": 1e-16, "DD-r²SCAN": 1.2e-18, "HISS": 3.1e-17, "r²SCAN": 3.4e-16}, "its_range_among_the_hybrids_in_decades": 1.9, "in_HSE06": {"coupling_eV_per_u½Å": 0.022, "coupling_taken_at": "Co_Zr(-1)", "Sommerfeld_factor_at_300_K": 26.0, "coefficient_at_300_K_cm³_per_s": 6.7e-10, "cross_section_cm²": {"150 K": 6e-17, "450 K": 2.6e-16}, "its_activation_energy_near_300_K_eV": 0.05}}, "agreement_between_methods": {"the_level_lies": {"in the gap's lower half": "HSE06, DD-r²SCAN, HISS and r²SCAN"}, "the_lower_barrier_on_the_curves_is": {"the hole's": "HSE06, DD-r²SCAN, HISS and r²SCAN"}, "the_electron's_capture_is": {"inverted": "HSE06, DD-r²SCAN, HISS and r²SCAN"}, "the_hole's_capture_is": {"inverted": "HSE06, DD-r²SCAN, HISS and r²SCAN"}, "range_of_λ_among_the_hybrids_as_percent_of_its_mean": 11}, "atoms_in_HSE06": {"orbital_that_takes_the_carrier": "By Löwdin's projections at x = 0.5 and one k-point, which can make like atoms differ, it has 84% on Co1 (mostly d), and 0% on the half of the atoms that is furthest from the defect.", "bonds_and_near_distances_that_change_most_Å_from_-1_to_-2": ["O1–Co1 1.882 → 2.061", "O3–Co1 2.017 → 2.163", "O4–Co1 2.104 → 2.247", "O2–Co1 1.961 → 2.103", "Zr2–O1 2.068 → 1.974", "Zr1–O2 2.074 → 1.989"], "columns": "atom | place at x = 0, in Å from the defect's middle | move to x = 1, in Å | moments at x = 0 and 1, in μB | Bader charges likewise", "nearest_atoms": ["Co1 | 0.00 0.00 0.00 | 0.12 0.04 0.09 | 3.19 2.73 | 1.81 1.45", "O1 | -1.50 1.12 -0.18 | -0.10 0.02 0.00 | 0.20 0.04 | -1.26 -1.31", "O2 | -0.97 -1.47 0.87 | -0.07 -0.05 0.04 | 0.14 0.03 | -1.29 -1.31", "O3 | -0.67 -0.70 -1.77 | 0.02 -0.01 -0.02 | 0.13 0.04 | -1.28 -1.31", "O4 | 1.63 -1.07 -0.79 | 0.14 -0.06 -0.08 | 0.10 0.03 | -1.36 -1.38", "O5 | 0.83 1.45 1.57 | 0.03 0.05 0.03 | 0.05 0.03 | -1.36 -1.37", "O6 | 1.27 1.60 -1.10 | 0.04 0.03 0.00 | 0.04 0.02 | -1.35 -1.36", "O7 | 1.40 -1.16 1.93 | -0.02 0.03 -0.05 | 0.02 0.02 | -1.35 -1.37", "Zr1 | -2.69 -2.58 0.57 | 0.00 0.00 0.02 | 0.01 0.01 | 2.72 2.71", "Zr2 | -2.73 2.60 0.58 | 0.00 -0.02 -0.02 | 0.02 0.01 | 2.73 2.70"]}, "curves_in_HSE06": {"columns": "x | Q in u½Å | the cell's energy in eV above its own minimum, of Co_Zr(-1) | of Co_Zr(-2). Brackets mark a point that the curve leaves out, as one charge's electrons are changing their state there or before it, and a dash one that wasn't obtained.", "points": ["-1.63 | -3.16 | 2.620 | (5.847)", "-0.43 | -0.84 | 0.157 | 1.589", "0.00 | 0.00 | 0.000 | 0.746", "0.25 | 0.48 | 0.047 | 0.412", "0.50 | 0.97 | 0.182 | 0.180", "0.75 | 1.45 | 0.397 | 0.044", "1.00 | 1.93 | 0.684 | 0.000", "1.44 | 2.79 | (1.322) | 0.133", "1.94 | 3.76 | – | 0.591", "2.46 | 4.76 | – | 1.396", "3.01 | 5.82 | – | 2.602"]}, "host_crystal": {"primitive_cell_Å": ["5.1534 0.0000 -0.0098", "0.0000 5.2249 0.0000", "-0.8617 0.0000 5.2606"], "supercell_matrix": [[-1, -2, -1], [1, -2, 1], [-2, 1, 1]], "nearest_image_Å": 12.5, "means_over_directions_in_r²SCAN": {"optical_permittivity": 4.86, "static_permittivity": 20.1, "mean_longitudinal_optical_phonon_meV": 87}, "masses_of_one_band_and_valley_in_HSE06": {"electron": {"density_of_states": 3.1, "harmonic_mean": 1.4}, "hole": {"density_of_states": 3.3, "harmonic_mean": 2.6}}}, "run_times": ["HSE06 relaxation and search for lower electronic states in our DFT code, 3 runs (144 atoms): 38 to 54 s each on one H200.", "HSE06 in our DFT code: both charges' relaxations, the points of both curves, and the searches for lower electronic states (144 atoms): 349 s on one H200.", "HSE06 relaxation of the perfect supercell, and band edges in the primitive cell, in our DFT code (144 atoms): 16 s on one H200.", "HSE06 electron–phonon couplings with the band edges in our DFT code (144 atoms): 184 s on one H200.", "DD-r²SCAN in our DFT code: both charges' relaxations, the points of both curves, and the searches for lower electronic states (144 atoms): 376 s on one H200.", "DD-r²SCAN relaxation of the perfect supercell, and band edges in the primitive cell, in our DFT code (144 atoms): 24 s on one H200.", "HISS in our DFT code: both charges' relaxations, the points of both curves, and the searches for lower electronic states (144 atoms): 378 s on one H200.", "HISS relaxation of the perfect supercell, and band edges in the primitive cell, in our DFT code (144 atoms): 33 s on one H200.", "r²SCAN in our DFT code: both charges' relaxations, the points of both curves, and the searches for lower electronic states (144 atoms): 971 s on 32 vCPUs (Intel Xeon).", "r²SCAN relaxation of the perfect supercell, and band edges in the primitive cell, in our DFT code (144 atoms): 12 s on 32 vCPUs (AMD EPYC)."]}